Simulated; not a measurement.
{"formula": "Ca3RuO6", "space_group": "R-3", "property": "phonon spectrum", "method": {"name": "harmonic phonons by finite displacements in r²SCAN", "program": "The DFT code for the forces and phonopy 4.13 for the interpolation, with our own scripts for the force constants and sums", "known_error": "In our tests on crystals that r²SCAN makes magnetic metals, the highest optical frequency at Γ, without any longitudinal shift, was typically 4% from the measured one and at worst 19% (12 crystals), but it gave a stable ferromagnet (hcp Co) a large imaginary mode in two programs."}, "notes": ["The force constants are from frozen waves at 4 distinct wavevectors, on a superlattice that is at least 12 Å across.", "The electrons are smeared by 0.15 eV, which weakens any anomaly that comes from the Fermi surface.", "The sums over the modes are given whether or not the crystal survives to each temperature, and leave out anharmonicity, thermal expansion, the electrons' part and the spins' part.", "The k-points can move a metal's low modes far: in our tests a denser mesh raised one by half in one metal, and made a large imaginary one real in another.", "The spectrum is that of this magnetic state, and weak moments that the real metal lacks could hide an instability.", "An instability that the Fermi surface causes between the calculated wavevectors could be missed, as could a weak one to a uniform strain.", "The Debye temperature is that of a Debye spectrum with the same mean frequency, and can lie far from the usual one, which rests on the sound waves.", "The dispersion's lines are in the reciprocal axes of the conventional cell, and run from Γ up to the wave that doubles the primitive cell. A point with * is interpolated, which is least sure for the lowest branches, and can make a real mode imaginary.", "Wavevectors q are in the reciprocal axes of the conventional cell.", "The remaining notes are on the crystal's structure and ground state.", "Without a U, r²SCAN can turn an insulating oxide or halide with moments into a metal.", "r²SCAN can give a metal moments that are too large, or that the real one lacks, and can choose the wrong order."], "caution": "Some of these results are doubtful; see the notes after them.", "values": {"has_imaginary_modes": false, "highest_frequency_cm-1": 710, "optical_frequencies_at_gamma_cm-1": [117, 123, 123, 159, 159, 174, 174, 184, 197, 199, 212, 212, 228, 229, 229, 238, 238, 239, 255, 255, 270, 275, 275, 276, 276, 276, 313, 313, 328, 330, 336, 336, 366, 384, 390, 399, 399, 404, 404, 407, 427, 446, 446, 451, 451, 494, 494, 522, 541, 541, 557, 562, 576, 576, 582, 582, 710], "frequencies_at_zone_boundary_cm-1": {"q = (1/2, 0, 1/2)": [77, 80, 87, 95, 128, 144, 150, 163, 164, 173, 179, 187, 194, 200, 202, 213, 222, 229, 238, 239, 249, 250, 252, 261, 264, 268, 282, 284, 293, 308, 318, 327, 329, 329, 337, 374, 375, 382, 395, 403, 404, 405, 412, 423, 444, 447, 448, 452, 489, 491, 526, 538, 543, 549, 553, 561, 580, 582, 680, 680], "q = (0, 1/2, 1)": [89, 100, 108, 113, 113, 126, 151, 152, 165, 178, 182, 184, 192, 201, 215, 215, 220, 228, 231, 235, 249, 253, 256, 262, 263, 268, 273, 275, 293, 308, 313, 324, 326, 329, 339, 374, 377, 382, 384, 399, 401, 407, 411, 423, 439, 448, 448, 458, 475, 489, 501, 526, 533, 544, 563, 588, 613, 620, 659, 676], "q = (0, 0, 3/2)": [104, 104, 110, 110, 120, 136, 153, 153, 159, 159, 164, 184, 196, 196, 216, 222, 222, 242, 242, 245, 251, 261, 261, 262, 263, 263, 271, 274, 274, 312, 312, 322, 322, 325, 343, 375, 376, 376, 384, 385, 402, 402, 403, 429, 443, 443, 445, 445, 487, 487, 501, 501, 555, 558, 583, 623, 623, 635, 635, 643]}, "dispersion_cm-1": {"(ζ, 0, 0)": {"ζ = 0": [0, 0, 0, 117, 123, 123, 159, 159, 174, 174, 185, 197, 199, 212, 212, 228, 229, 229, 238, 238, 239, 255, 255, 270, 275, 275, 276, 276, 277, 313, 313, 328, 330, 336, 336, 366, 384, 390, 399, 399, 404, 404, 407, 427, 446, 446, 451, 451, 494, 494, 522, 541, 541, 557, 562, 576, 576, 582, 582, 710], "ζ = 3/4*": [86, 94, 95, 112, 129, 137, 144, 151, 166, 169, 181, 185, 187, 200, 207, 216, 227, 231, 238, 241, 243, 252, 259, 264, 265, 269, 272, 283, 285, 309, 313, 324, 327, 327, 340, 374, 378, 383, 388, 393, 402, 404, 408, 423, 442, 445, 449, 452, 482, 492, 506, 514, 534, 552, 580, 587, 603, 610, 662, 671], "ζ = 3/2": [89, 100, 108, 113, 113, 126, 151, 152, 165, 178, 182, 184, 192, 201, 215, 215, 220, 228, 231, 235, 249, 253, 256, 262, 263, 268, 273, 275, 293, 308, 313, 324, 326, 329, 339, 374, 377, 382, 384, 399, 401, 407, 411, 423, 439, 448, 448, 458, 475, 489, 501, 526, 533, 544, 563, 588, 613, 620, 659, 676]}, "(ζ, ζ, 0)": {"ζ = 0": [0, 0, 0, 117, 123, 123, 159, 159, 174, 174, 185, 197, 199, 212, 212, 228, 229, 229, 238, 238, 239, 255, 255, 270, 275, 275, 276, 276, 277, 313, 313, 328, 330, 336, 336, 366, 384, 390, 399, 399, 404, 404, 407, 427, 446, 446, 451, 451, 494, 494, 522, 541, 541, 557, 562, 576, 576, 582, 582, 710], "ζ = 1/3*": [70, 83, 103, 114, 127, 135, 144, 151, 161, 173, 183, 188, 192, 202, 208, 216, 219, 226, 237, 237, 247, 255, 259, 260, 264, 269, 275, 280, 291, 310, 315, 325, 329, 331, 338, 374, 375, 385, 388, 399, 402, 408, 411, 424, 439, 448, 450, 455, 482, 490, 503, 529, 538, 544, 561, 582, 593, 614, 647, 690], "ζ = 1/2": [89, 100, 108, 113, 113, 126, 151, 152, 165, 178, 182, 184, 192, 201, 215, 215, 220, 228, 231, 235, 249, 253, 256, 262, 263, 268, 273, 275, 293, 308, 313, 324, 326, 329, 339, 374, 377, 382, 384, 399, 401, 407, 411, 423, 439, 448, 448, 458, 475, 489, 501, 526, 533, 544, 563, 588, 613, 620, 659, 676]}, "(0, 0, ζ)": {"ζ = 0": [0, 0, 0, 117, 123, 123, 159, 159, 174, 174, 185, 197, 199, 212, 212, 228, 229, 229, 238, 238, 239, 255, 255, 270, 275, 275, 276, 276, 277, 313, 313, 328, 330, 336, 336, 366, 384, 390, 399, 399, 404, 404, 407, 427, 446, 446, 451, 451, 494, 494, 522, 541, 541, 557, 562, 576, 576, 582, 582, 710], "ζ = 3/4*": [70, 70, 101, 122, 128, 128, 151, 151, 169, 177, 177, 192, 192, 192, 201, 223, 223, 237, 238, 238, 243, 253, 253, 265, 265, 266, 282, 284, 284, 310, 310, 321, 329, 329, 339, 373, 385, 389, 389, 395, 405, 405, 407, 417, 442, 442, 453, 453, 491, 491, 519, 519, 519, 555, 576, 576, 585, 634, 634, 688], "ζ = 3/2": [104, 104, 110, 110, 120, 136, 153, 153, 159, 159, 164, 184, 196, 196, 216, 222, 222, 242, 242, 245, 251, 261, 261, 262, 263, 263, 271, 274, 274, 312, 312, 322, 322, 325, 343, 375, 376, 376, 384, 385, 402, 402, 403, 429, 443, 443, 445, 445, 487, 487, 501, 501, 555, 558, 583, 623, 623, 635, 635, 643]}}, "density_of_states": {"bin_width_cm-1": 40, "percent_of_modes": [0, 2, 5, 6, 9, 11, 13, 6, 7, 9, 7, 6, 5, 5, 4, 2, 2, 1]}, "mean_frequency_cm-1": 331, "mean_frequency_by_element_cm-1": {"Ca": 225, "Ru": 263, "O": 395}, "debye_temperature_of_the_mean_frequency_K": 635, "widest_gap_cm-1": 23, "branch_groups": [{"branches": 29, "range_cm-1": [0, 293], "kinetic_energy_percent": {"Ca": 55, "O": 31, "Ru": 13}}, {"branches": 6, "range_cm-1": [307, 343], "kinetic_energy_percent": {"O": 81, "Ca": 17}}, {"branches": 9, "range_cm-1": [366, 429], "kinetic_energy_percent": {"O": 83, "Ru": 12}}, {"branches": 4, "range_cm-1": [437, 458], "kinetic_energy_percent": {"O": 90}}, {"branches": 12, "range_cm-1": [475, 710], "kinetic_energy_percent": {"O": 92}}], "zero_point_energy_meV_per_atom": 61.5, "vibrational_free_energy_meV_per_atom": {"50 K": 61, "100 K": 60, "200 K": 52, "298 K": 36, "600 K": -51, "1000 K": -222}, "vibrational_entropy_J_per_K_mol_atoms": {"50 K": 0.8, "100 K": 4.0, "200 K": 12.1, "298 K": 19.3, "600 K": 34.6, "1000 K": 46.9}, "isochoric_heat_capacity_J_per_K_mol_atoms": {"50 K": 2.1, "100 K": 7.6, "200 K": 15.9, "298 K": 19.9, "600 K": 23.5, "1000 K": 24.4}, "isochoric_specific_heat_at_298_K_J_per_g_K": 0.626, "mean_on_site_force_constant_N_per_m": {"Ca": 134, "Ru": 580, "O": 167}, "rms_displacement_along_one_axis_at_298_K_Å": {"Ca": 0.081, "Ru": 0.064, "O": 0.087}, "rms_displacement_along_one_axis_at_0_K_Å": {"Ca": 0.047, "Ru": 0.032, "O": 0.058}, "rms_displacement_by_axis_at_298_K_Å": {"Ca": {"c": 0.088, "perpendicular to c": 0.078}, "Ru": {"c": 0.069, "perpendicular to c": 0.062}, "O": {"c": 0.092, "perpendicular to c": 0.084}}}, "structure": {"cell": {"a": 9.33, "c": 10.862}, "sites": [["Ca", "18f", 0.0423, 0.2693, 0.2023], ["Ru", "3a", 0, 0, 0], ["Ru", "3b", 0, 0, 0.5], ["O", "18f", 0.0265, 0.1843, 0.4032], ["O", "18f", 0.027, 0.1791, 0.8964]], "relaxed_in": "r²SCAN", "starting_structure": "a calculated one from the Open Quantum Materials Database"}, "ground_state": {"method": "r²SCAN", "program": "dft", "energy_above_hull_meV_per_atom": 10, "magnetic_order": "ferromagnetic"}, "notes_on_the_results": {"notes": ["The zone's boundary is listed only where a wave doubles the cell. The softest mode there has 40% of its kinetic energy on Ca, 34% on Ru and 26% on O.", "It's calculated as a metal, without LO–TO splitting, so if the real crystal has a gap, the top of each band of modes may be too low.", "The forces are those of its calculated ferromagnetic order at 0 K.", "The remaining notes are on the crystal's structure and ground state.", "The Ru ions lie on a symmetry axis and, by a rough count from the net moment, may have their d level partly filled. Uniform strains that split it led to no clearly lower state, but no run started from a Jahn–Teller distortion that alternates from ion to ion. So r²SCAN could have missed a gap that needs such a distortion, or an order of the orbitals or charges.", "The ground state leaves out spin–orbit coupling, which is strong on Ru, and can change or remove the moments, and with them the order and any gap."]}, "run_times": {"this_property": ["r²SCAN single point, 96 runs (spin-polarised): from 33 s (20 atoms, 432 k-points) to 6.1 min (40 atoms, 6×6×6 k-mesh) on 16 vCPUs, summing to 6.4 h.", "phonopy, phonon spectrum and thermal properties from given force constants (20 atoms): 2 s on 4 vCPUs (AMD EPYC).", "phonopy, phonon density of states from given force constants (20 atoms): 1 s on 4 vCPUs (AMD EPYC).", "phonopy, phonon dispersion from given force constants (20 atoms): 2 s on 4 vCPUs (AMD EPYC).", "Together these used 103 vCPU-hours."]}}